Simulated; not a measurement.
{"formula": "Ca2B5O9Br", "space_group": "Pnn2", "property": "relaxed structure and formation energy", "method": {"name": "r²SCAN", "program": "dft", "known_error": "On oxides and halides in our tests, it missed measured formation enthalpies by 0.07 eV per atom and volumes by 1% on average. Its competing phases and elements may have used any of our builds. Put on one zero, their energies agreed within 0.13 meV per atom in nine of ten, but about one magnetic run in fifty ended in another state."}, "notes": ["A learned potential took the relaxation's first steps, and DFT finished it. No distortion of lower symmetry was looked for, except any that an order of spins or orbitals brings, so the crystal may be unstable against one.", "The hull is built from a list of measured and predicted phases of these elements, in the same method. Most of those were relaxed by a learned potential and then loosely by DFT, which in a few left the potential's cell as it was.", "A label such as Ca1 counts that element's sites, in the structure's order.", "Our list of phases has no other structure of this formula, so none was compared.", "The gap in r²SCAN is typically 20 to 30% too narrow, by our tests."], "structure": {"cell": {"a": 11.272, "b": 11.417, "c": 6.269}, "sites": [["Ca", "4c", 0.0364, 0.2476, 0], ["Ca", "4c", 0.2456, 0.4662, 0.332], ["B", "4c", 0.0159, 0.7672, 0.4555], ["B", "4c", 0.1812, 0.7269, 0.6917], ["B", "4c", 0.2067, 0.1916, 0.5182], ["B", "4c", 0.2244, 0.8053, 0.3318], ["B", "4c", 0.2465, 0.5265, 0.7909], ["O", "4c", 0.0516, 0.7396, 0.6562], ["O", "4c", 0.0961, 0.7859, 0.2958], ["O", "4c", 0.0996, 0.2287, 0.3954], ["O", "4c", 0.1951, 0.7523, 0.9146], ["O", "4c", 0.2023, 0.2111, 0.7447], ["O", "4c", 0.2169, 0.6062, 0.6348], ["O", "4c", 0.2197, 0.0613, 0.4897], ["O", "4c", 0.2399, 0.4138, 0.7229], ["O", "4c", 0.2486, 0.8119, 0.5619], ["Br", "2a", 0, 0, 0.9242], ["Br", "2b", 0, 0.5, 0.1584]], "relaxed_in": "r²SCAN", "before_relaxation": {"source": "a measured one from the Crystallography Open Database", "space_group": "Pnn2", "cell": {"a": 11.255, "b": 11.397, "c": 6.293}, "sites": [["Ca", "4c", 0.0385, 0.2473, 0], ["Ca", "4c", 0.2449, 0.4666, 0.3338], ["B", "4c", 0.0137, 0.7641, 0.4595], ["B", "4c", 0.1785, 0.7253, 0.6943], ["B", "4c", 0.2092, 0.1928, 0.523], ["B", "4c", 0.2207, 0.8063, 0.3385], ["B", "4c", 0.2473, 0.5275, 0.7925], ["O", "4c", 0.0501, 0.7353, 0.659], ["O", "4c", 0.0927, 0.7852, 0.3003], ["O", "4c", 0.1035, 0.2346, 0.4005], ["O", "4c", 0.1911, 0.751, 0.9175], ["O", "4c", 0.2053, 0.2104, 0.749], ["O", "4c", 0.2171, 0.6063, 0.6396], ["O", "4c", 0.2187, 0.0642, 0.4945], ["O", "4c", 0.2434, 0.4129, 0.7256], ["O", "4c", 0.2451, 0.8135, 0.5658], ["Br", "2a", 0, 0, 0.9154], ["Br", "2b", 0, 0.5, 0.1509]]}}, "values": {"formation_energy_eV_per_atom": -2.805, "energy_above_hull_meV_per_atom": 0, "cohesive_energy_eV_per_atom": 6.45, "band_gap_eV": 5.9, "gap_is_direct": false, "least_direct_gap_eV": 5.98, "density_g_per_cm3": 2.95, "volume_Å3_per_atom": 11.86, "magnetic_order": "none", "dimensions_of_bonding": 3, "is_polar": true, "nearest_neighbours_Å": {"B–O": 1.36, "Ca–O": 2.38, "Ca–Br": 2.9}, "neighbours": {"Ca1": "6 O at 2.38 to 2.66 Å and 2 Br at 2.90 and 3.08 Å", "Ca2": "7 O (5 at 2.44 to 2.58 and 2 at 2.91 to 3.20 Å) and 2 Br at 2.95 and 3.00 Å [1 more O at 3.62 Å]", "B1 and B5": "3 O at 1.36 to 1.38 Å", "B2, B3 and B4": "4 O at 1.44 to 1.51 Å", "O1, O2, O6, O7 and O8": "2 B at 1.36 to 1.51 Å (115 to 130° apart) and 1 Ca at 2.38 to 2.52 Å", "O3 and O5": "2 B at 1.36 to 1.49 Å (118 to 130° apart) and 2 Ca (1 at 2.50 to 2.59 and 1 at 2.91 to 3.20 Å)", "O4 and O9": "2 B at 1.44 to 1.48 Å (114 to 115° apart) and 2 Ca at 2.44 to 2.66 Å", "Br1": "4 Ca (2 at 2.90 and 2 at 2.95 Å)", "Br2": "4 Ca (2 at 3.00 and 2 at 3.08 Å)"}, "shortest_distances_of_other_pairs_Å": {"Ca–B": 2.92}, "lowest_mixture_of_other_formulas": [{"formula": "Ca2B6O11", "space_group": "P2_1/c", "share_of_atoms": 0.559, "formation_energy_eV_per_atom": -2.857, "structure_is_from": "the Materials Project"}, {"formula": "CaB4O7", "space_group": "P2_1/c", "share_of_atoms": 0.353, "formation_energy_eV_per_atom": -2.802, "structure_is_from": "the Materials Project"}, {"formula": "CaBr2", "space_group": "R-3m", "share_of_atoms": 0.088, "formation_energy_eV_per_atom": -2.313, "structure_is_from": "Alexandria"}], "energy_above_that_mixture_meV_per_atom": -15}, "measured": ["Measured at an unlisted temperature: a = 11.255 Å, b = 11.397 Å and c = 6.293 Å (Lloyd et al., Journal of Solid State Chemistry, 1973; COD 1511529). The relaxed volume is 0.1% smaller. In the measured cell, the relaxed fractional coordinates put every atom within 0.09 Å of its measured place.", "Measured: volume 11.87 Å³/atom (diffraction)."], "notes_on_the_results": {"notes": ["Through its 6 O and 2 Br, Ca1 shares a face with 1 Ca, edges with 2 Ca and 3 B, and corners with 3 Ca and 6 B. Through its 7 O and 2 Br, Ca2 shares a face with 1 Ca, edges with 2 Ca and 4 B, and corners with 3 Ca and 6 B. Through its 3 to 4 O, each B shares edges with 1 to 2 Ca, and corners with 1 to 4 Ca and 3 to 4 B (B–O–B 114 to 130°).", "The formation energy is relative to fcc Ca, α-rhombohedral B, O₂ molecules and solid Br₂.", "The CaBr₂ in the mixture lies 8 meV per atom below a measured form, which is in space group Pnnm (COD 4031227).", "The relaxed crystal is itself among the listed phases, one from the Materials Project, and the Materials Project or the COD lists a sample in its space group.", "No moments survive from a start with parallel spins.", "The band gap is indirect, from the zone-boundary point k = (0.5, 0.5, 0.5) to Γ. The least direct gap lies at Γ. Here k is in the reciprocal axes of the conventional cell."]}, "run_times": {"relaxation_and_ground_state": ["The learned potential PET-MAD, first guess at the structure, which DFT may not use (68 atoms): 20 s on 4 vCPUs (Intel Xeon).", "r²SCAN single point, 2 runs (68 atoms): 20 s (12 k-points, spin-polarised) and 35 s (54 k-points) on 16 vCPUs (AMD EPYC).", "r²SCAN relaxation (68 atoms, 12 k-points, 6 steps): 22 s on 16 vCPUs (AMD EPYC).", "r²SCAN single point with band energies, 2 runs (68 atoms, 12 k-points): 30 s (bands at 15 k-points) and 53 s (bands at 47 k-points) on 16 vCPUs (AMD EPYC).", "Together these used 44 vCPU-minutes."]}}